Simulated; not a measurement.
{"formula": "YZnPO", "space_group": "R-3m", "property": "point defect", "of": {"defect": "P on O's site"}, "method": {"name": "HSE06 supercell at one k-point, with the atoms held where r²SCAN left them after a search in PBEsol, and corrected for its size", "program": "VASP 6.6.1, with our DFT code for the band gap and the permittivities, and pydefect 0.10.1 for the correction", "known_error": "This sort of defect wasn't checked systematically, but donors' levels deeper than 0.1 eV were 0.3 eV from measured ones on average, and anion vacancies' 0.5 eV."}, "notes": ["Charges from +1 to −1 were calculated, in a supercell of 56 atoms whose images lie 10.3 Å apart. There, at one mean-value k-point, away from Γ, VASP relaxed nine defect structures with PBEsol, and then, with r²SCAN, the best at each charge that the defect held. A relaxation stops, often at its first step in the second functional, once it is predicted to gain under 4 meV more in the first or 8 meV in the second, and that gain is counted. One that runs out of steps may have up to 50 meV left. The size correction (after Kumagai and Oba) uses a static permittivity of 16 to 21 by axis.", "Only the nearest neighbours are listed, so longer bonds may be left out.", "A shallow level's depth isn't the hybrid's own, since the model takes its mass and permittivity from the study in r²SCAN.", "The remaining notes are on the crystal's structure and ground state.", "The gap in r²SCAN is typically 20 to 30% too narrow, by our tests."], "caution": "Some of these results are doubtful; see the notes after them.", "values": {"host_band_gap_eV": 2.04, "stable_charges": [0, -1], "transition_levels": [{"charges": "0/-1", "above_valence_band_eV": 0.02, "below_conduction_band_eV": 2.02, "kind": "shallow acceptor"}]}, "structure": {"cell": {"a": 3.875, "c": 30.299}, "sites": [["Y", "6c", 0, 0, 0.1203], ["Zn", "6c", 0, 0, 0.3037], ["P", "6c", 0, 0, 0.3877], ["O", "6c", 0, 0, 0.1945]], "relaxed_in": "r²SCAN", "starting_structure": "a calculated one from the Materials Project"}, "ground_state": {"method": "r²SCAN", "program": "our DFT code", "energy_above_hull_meV_per_atom": 0, "magnetic_order": "none"}, "notes_on_the_results": {"notes": ["VASP then ran HSE06 on three of the defect's structures and on the perfect cell, with the atoms held. Those are the states that were stable in r²SCAN or might become so, and the hybrid hasn't tested any other charge. The valence-band top is the perfect cell's highest level, moved by r²SCAN's step from its k-point to the true top, and the gap of 2.0 eV is HSE06's by our DFT code.", "As the Fermi level rises through the gap, the defect's charge goes from 0 to −1. (0/−1) is shallow: no deeper state of its hole was found, and a hydrogen-like model with a calculated band mass of 0.53 free-electron masses binds it by roughly 0.023 eV. No positive state was found to be stable in the gap (though the crossing (+1/−1) lies only 0.15 eV inside the valence band).", "Counting from the valence-band top, the study from r²SCAN's energies, in the same gap, has (0/−1) shallow, about 0.023 eV from the valence-band top by a hydrogen-like model.", "At a charge of −1, it has 1 Zn at 2.46 Å and 4 Y at 2.56 to 2.60 Å, where O had 4 Y at 2.25 to 2.31 Å, and one Zn atom has moved 0.8 Å towards the defect's site.", "In HSE06 some of the charge is in a band at a charge of 0, so that state is left out.", "These further numbers aren't settled. A state at a charge of 0 isn't counted, since some of the charge is in a band. If it is counted, then by HSE06's own states, at +1, 0 and −1, (0/−1) lies 0.05 eV above the valence-band top. The energy of so spread a hole depends on the cell. At its one k-point, the perfect crystal's highest filled level lies 0.24 eV below the valence-band top, and the hole gains up to 0.14 eV by exchange with itself.", "The remaining notes are on the crystal's structure and ground state.", "Learned potentials relaxed some other structures of this formula and put them higher, and DFT didn't calculate them, so one may still be lower."]}, "run_times": {"this_property": ["Our DFT code, r²SCAN single point (8 atoms, 100 k-points): 6 s on 4 vCPUs (AMD EPYC).", "Our DFT code, HSE06 single point with band energies (8 atoms, 100 k-points, bands at 2 k-points): 32 s on 16 vCPUs (AMD EPYC).", "Our DFT code, r²SCAN single point with band energies (8 atoms, 169 k-points, bands at 4 k-points): 7 s on 4 vCPUs (AMD EPYC).", "Our DFT code, r²SCAN DFPT Γ-point phonons, permittivity and Born charges with their ground state (8 atoms, 121 k-points, further k-points of its own for the field's response): 25 s on 16 vCPUs (AMD EPYC).", "pydefect, finite-size charge corrections, 11 runs: 2 to 3 s each on 4 vCPUs (AMD EPYC), summing to 32 s.", "Its runs, timed or not, include those on the perfect crystal, and the semilocal search for the defect's structures."]}}